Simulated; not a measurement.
{"formula": "SnV4O12", "space_group": "C2", "property": "surface energy and band edges", "of": {"face": "(3 1 0)", "terminations": ["half a plane of O, with O at 0.48 Å, O (out of SnO) at 0.63 Å, V (out of VO) at 0.90 Å, VO at 1.31 Å, O at 2.50 Å, O at 2.90 Å, half a plane of O at 3.01 Å, O at 3.49 Å, SnO at 3.61 Å, V (out of VO) at 3.91 Å, VO at 4.32 Å, O at 4.61 Å and O at 5.24 Å beneath it as cut", "O, with O at 0.84 Å, O (out of VO) at 0.96 Å, V at 1.11 Å, V at 1.76 Å, half a plane of O at 1.90 Å, O at 2.68 Å, O at 3.01 Å, O at 3.31 Å, O at 3.85 Å, O (out of VO) at 3.97 Å, V at 4.12 Å, Sn (out of SnO) at 4.34 Å, V at 4.77 Å, half a plane of O at 4.91 Å and O at 5.02 Å beneath it as cut"]}, "method": {"name": "r²SCAN on a slab", "program": "dft"}, "notes": ["The cut isn't flat, but goes round some atoms.", "The cut breaks 3.6 Sn–O (2.07 Å) bonds per nm², for the two new faces together.", "The slab's two sides differ, so its energy and stress are their means, and any pair of numbers is in the order of the terminations.", "The slab is bare and stoichiometric. A learned potential (PET-OMat) chose its cut.", "The values leave out spin–orbit coupling.", "The remaining notes are on the crystal's structure and ground state.", "In our tests on thirteen oxides of pentavalent V, the gap in r²SCAN was from 13% narrower than the measured one to 30% wider, and more often wider."], "caution": "Some of these results are doubtful; see the notes after them.", "structure": {"cell": {"a": 10.219, "b": 8.897, "c": 5.867, "beta": 110}, "sites": [["Sn", "2a", 0, -0.0071, 0], ["V", "4c", 0.1966, 0.3287, 0.9781], ["V", "4c", 0.209, 0.5084, 0.4951], ["O", "4c", 0.1163, -0.0001, 0.3557], ["O", "4c", 0.1297, 0.8295, 0.9466], ["O", "4c", 0.1349, 0.4262, 0.7041], ["O", "4c", 0.1332, 0.1519, 0.9425], ["O", "4c", 0.1496, 0.4215, 0.198], ["O", "4c", 0.1667, 0.6805, 0.4633]], "relaxed_in": "r²SCAN", "starting_structure": "a calculated one from the Materials Project", "slab": {"atoms": 102, "thickness_A": 18.1, "surface_cell": {"a": 5.87, "b": 14.29, "gamma": 83.0}}}, "values": {"mean_surface_energy_J_per_m2": null, "ionisation_energy_eV": null, "electron_affinity_eV": null}, "ground_state": {"method": "r²SCAN", "program": "dft", "energy_above_hull_meV_per_atom": 38, "magnetic_order": "none"}, "notes_on_the_results": {"notes": ["As cut, the slab has an electric field inside, from a polar cut or from charge that passes between its sides, and it wasn't relaxed. Another termination of this face needn't have one. Such a field tilts a slab's levels, and makes its energy depend on its thickness. So its figures are unreliable, and none is given as a value."], "on_the_method": {"known_error": "None applies, since it gives no value."}}, "run_times": {"this_property": ["The learned potential PET-OMat, first guess at the structure, which DFT may not use (17 atoms): 12 s on 4 vCPUs (AMD EPYC).", "The learned potential PET-OMat, screening and relaxations of candidate slabs, 5 runs (at most 128 atoms): from 2.2 min (1 face) to 7.5 min (13 faces) on 16 vCPUs, summing to 20 min.", "r²SCAN relaxation in a fixed cell, 4 runs (cell with vacuum): from 23 s (34 atoms, 9 k-points, 7 steps) to 55 s (85 atoms, 6 k-points, 6 steps) on 16 vCPUs (AMD EPYC), summing to 2.5 min.", "r²SCAN single point, 13 runs: from 16 s (51 atoms, 6 k-points, cell with vacuum) to 5.9 min (102 atoms, 40 k-points, cell with vacuum) on 16 vCPUs (AMD EPYC), summing to 20 min.", "r²SCAN single point, 7 runs: from 13 s (17 atoms, 45 k-points) to 31 s (34 atoms, 9 k-points, cell with vacuum) on 4 vCPUs (AMD EPYC), summing to 2.4 min.", "r²SCAN single point with band energies, 2 runs (cell with vacuum): 37 s (51 atoms, 9 k-points, bands at 13 k-points) and 1.8 min (85 atoms, 12 k-points, bands at 22 k-points) on 16 vCPUs (AMD EPYC).", "r²SCAN single point with band energies, 2 runs (17 atoms, bands at 1 k-point): 11 s (30 k-points) and 13 s (36 k-points) on 4 vCPUs (AMD EPYC).", "HSE06 single point with band energies (17 atoms, 30 k-points, bands at 6 k-points): 29 s on 16 vCPUs (AMD EPYC).", "HSE06 single point, 2 runs (cell with vacuum): 19 s (34 atoms, 4 k-points) and 73 s (51 atoms, 6 k-points) on 16 vCPUs (AMD EPYC).", "Together these used 13 vCPU-hours.", "These runs were for 5 cuts of its faces together."]}}